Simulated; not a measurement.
{"formula": "TaRhB", "space_group": "Cmcm", "property": "magnetic moments under pressure", "method": {"name": "r²SCAN, from cells of slightly less and more volume with the shape and atoms relaxed, at 0 K", "program": "dft", "known_error": "In our tests of r²SCAN on three strongly magnetic metals, the net moment's fall with pressure was within 12% of the measured one in two of them, but three times too small in YFe₂, and in 29 crystals whose d ln m/d ln V was 1 or more, another meta-GGA found no magnetic order in half, and typically differed by a factor of two in the rest."}, "notes": ["The values leave out spin–orbit coupling."], "caution": "The crystal's structure or ground state is in some doubt; see the notes after the results.", "values": {"log_moment_slope_with_log_volume": null, "hydrostatic_bulk_modulus_GPa": 265}, "structure": {"cell": {"a": 3.364, "b": 14.196, "c": 3.064}, "sites": [["Ta", "4c", 0, 0.0927, 0.25], ["Rh", "4c", 0, 0.3066, 0.25], ["B", "4c", 0, 0.4675, 0.25]], "relaxed_in": "r²SCAN", "starting_structure": "a calculated one from the Alexandria database"}, "ground_state": {"method": "r²SCAN", "program": "dft", "energy_above_hull_meV_per_atom": 67, "magnetic_order": "ferromagnetic", "kind_of_order_is_decided_in_this_method": false}, "notes_on_the_results": {"notes": ["With 2% less and more volume (steps of 0.02 in ln V), and the shape and atoms relaxed, in the same magnetic order, the pressure changes by +5.59 and −5.03 GPa, which is a bulk modulus of 265 GPa. Each 1% of volume changes a by 0.24%, b by 0.48% and c by 0.29%.", "The moments are lost when squeezed, so no slope is given. From the squeezed cell to the stretched one, the integral of the spin density's size is 0.000, 0.054 and 0.067 μB per atom.", "The remaining notes are on the crystal's structure and ground state.", "The magnetic order is undecided, since the lowest states are too close to rank with confidence. DFT often gives a metal weak moments that the real one lacks, so this one's may not be real."]}, "run_times": {"this_property": ["r²SCAN relaxation in a fixed cell, 11 runs (6 atoms, 1,200 k-points, spin-polarised): from 13 s (3 steps) to 35 s (4 steps) on 16 vCPUs, summing to 3.6 min."]}}